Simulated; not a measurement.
{"series": "Ions by the loss of Cl from GeFₙCl, in the gas", "what_changes": "the number of F ligands, n", "about": "These values are gathered from the members' own records, and the series may have further members that aren't given here. A pair of members is compared in the methods that have both. The methods disagree on it if two put it in opposite orders, each by more than any stated margin, and it's otherwise too close to tell if one is within that margin. Signs are counted likewise. A percentage is null where the mean size is within the margin. Agreement between methods doesn't show that they're right.", "quantities": [{"quantity": "the threshold at 0 K of dissociative attachment, with the electron on what is lost, in eV", "methods_and_checks": ["A threshold is the least energy that an electron has to bring for the parts at rest, with no barrier or resonance calculated, and a negative one means that the step gives out energy. Single points in PySCF, in a triple-zeta basis with diffuse functions (quadruple zeta for CCSD(T)), on ωB97X-D3(BJ) structures, with a shared spin–orbit shift and, unless the value is vertical, zero-point energy. A member may never have been made. Each ion has the lowest form that any start reached. Other isomers weren't searched for, and may lie lower. Thresholds of attachment aren't checked against measurements."], "members": [{"member": "e⁻ + GeCl → Ge + Cl⁻", "note": "One determinant may give only part of the spin–orbit lowering of the free Ge, so thresholds that produce it may be too high.", "ωB97M-V": 0.48, "PBE0-D3(BJ)": 0.57, "r²SCAN-D4": 0.6, "B2GP-PLYP-D3(BJ)": 0.52, "CCSD(T)": 0.45}, {"member": "e⁻ + GeFCl → GeF + Cl⁻", "ωB97M-V": 0.64, "PBE0-D3(BJ)": 0.7, "r²SCAN-D4": 0.71, "B2GP-PLYP-D3(BJ)": 0.68, "CCSD(T)": 0.67}, {"member": "e⁻ + GeF2Cl → GeF2 + Cl⁻", "ωB97M-V": -2.03, "PBE0-D3(BJ)": -1.78, "r²SCAN-D4": -1.71, "B2GP-PLYP-D3(BJ)": -1.91, "CCSD(T)": -1.96}, {"member": "e⁻ + GeF3Cl → GeF3 + Cl⁻", "ωB97M-V": 0.37, "PBE0-D3(BJ)": 0.41, "r²SCAN-D4": 0.35, "B2GP-PLYP-D3(BJ)": 0.46, "CCSD(T)": 0.56}], "agreement": {"margin": 0.05, "all methods": {"on_each_member's_sign": {"agree": 4, "disagree": 0}, "on_each_pair's_order": {"agree": 5, "disagree": 1}}, "PBE0-D3(BJ) against ωB97M-V": {"on_each_member's_sign": {"agree": 4, "disagree": 0}, "on_each_pair's_order": {"agree": 6, "disagree": 0}, "mean_difference": 0.11, "mean_absolute_difference_as_percent_of_the_mean_size": 12.5, "mean_absolute_difference_in_changes_between_members_as_percent_of_their_mean_size": 8.1}, "r²SCAN-D4 against ωB97M-V": {"on_each_member's_sign": {"agree": 4, "disagree": 0}, "on_each_pair's_order": {"agree": 6, "disagree": 0}, "mean_difference": 0.122, "mean_absolute_difference_as_percent_of_the_mean_size": 15.1, "mean_absolute_difference_in_changes_between_members_as_percent_of_their_mean_size": 13.2}, "B2GP-PLYP-D3(BJ) against ωB97M-V": {"on_each_member's_sign": {"agree": 4, "disagree": 0}, "on_each_pair's_order": {"agree": 6, "disagree": 0}, "mean_difference": 0.0725, "mean_absolute_difference_as_percent_of_the_mean_size": 8.2, "mean_absolute_difference_in_changes_between_members_as_percent_of_their_mean_size": 3.6}, "CCSD(T) against ωB97M-V": {"on_each_member's_sign": {"agree": 4, "disagree": 0}, "on_each_pair's_order": {"agree": 5, "disagree": 1}, "mean_difference": 0.065, "mean_absolute_difference_as_percent_of_the_mean_size": 9.1, "mean_absolute_difference_in_changes_between_members_as_percent_of_their_mean_size": 8.6}}}, {"quantity": "the threshold at 0 K of dissociative ionisation, in eV", "methods_and_checks": ["A threshold is the least energy that an electron has to bring for the parts at rest, with no barrier or resonance calculated, and a negative one means that the step gives out energy. Single points in PySCF, in a triple-zeta basis with diffuse functions (quadruple zeta for CCSD(T)), on ωB97X-D3(BJ) structures, with a shared spin–orbit shift and, unless the value is vertical, zero-point energy. A member may never have been made. Each ion has the lowest form that any start reached. Other isomers weren't searched for, and may lie lower. The check that follows covers only the members that are marked as within it. On 16 measured thresholds of dissociative ionisation (of halomethanes, three hydrides and three carbonyls), ωB97M-V is off by a mean of 0.25 eV (2.1%), which passes the limit of 3% that was set beforehand, as do its trends."], "members": [{"member": "e⁻ + GeCl → Ge⁺ + Cl + 2 e⁻", "ωB97M-V": 11.73, "PBE0-D3(BJ)": 11.92, "r²SCAN-D4": 12.12, "B2GP-PLYP-D3(BJ)": 11.75, "CCSD(T)": 11.77}, {"member": "e⁻ + GeFCl → GeF⁺ + Cl + 2 e⁻", "ωB97M-V": 11.65, "PBE0-D3(BJ)": 11.79, "r²SCAN-D4": 11.92, "B2GP-PLYP-D3(BJ)": 11.66, "CCSD(T)": 11.68}, {"member": "e⁻ + GeF2Cl → GeF2⁺ + Cl + 2 e⁻", "ωB97M-V": 13.09, "PBE0-D3(BJ)": 13.16, "r²SCAN-D4": 13.23, "B2GP-PLYP-D3(BJ)": 13.1, "CCSD(T)": 13.16}, {"member": "e⁻ + GeF3Cl → GeF3⁺ + Cl + 2 e⁻", "ωB97M-V": 14.08, "PBE0-D3(BJ)": 14.08, "r²SCAN-D4": 14.13, "B2GP-PLYP-D3(BJ)": 14.05, "CCSD(T)": 14.1}], "agreement": {"margin": 0.05, "all methods": {"on_each_member's_sign": {"agree": 4, "disagree": 0}, "on_each_pair's_order": {"agree": 6, "disagree": 0}}, "PBE0-D3(BJ) against ωB97M-V": {"on_each_member's_sign": {"agree": 4, "disagree": 0}, "on_each_pair's_order": {"agree": 6, "disagree": 0}, "mean_difference": 0.1, "mean_absolute_difference_as_percent_of_the_mean_size": 0.8, "mean_absolute_difference_in_changes_between_members_as_percent_of_their_mean_size": 7.4}, "r²SCAN-D4 against ωB97M-V": {"on_each_member's_sign": {"agree": 4, "disagree": 0}, "on_each_pair's_order": {"agree": 6, "disagree": 0}, "mean_difference": 0.212, "mean_absolute_difference_as_percent_of_the_mean_size": 1.7, "mean_absolute_difference_in_changes_between_members_as_percent_of_their_mean_size": 13.3}, "B2GP-PLYP-D3(BJ) against ωB97M-V": {"on_each_member's_sign": {"agree": 4, "disagree": 0}, "on_each_pair's_order": {"agree": 6, "disagree": 0}, "mean_difference": 0.0025, "mean_absolute_difference_as_percent_of_the_mean_size": 0.1, "mean_absolute_difference_in_changes_between_members_as_percent_of_their_mean_size": 1.7}, "CCSD(T) against ωB97M-V": {"on_each_member's_sign": {"agree": 4, "disagree": 0}, "on_each_pair's_order": {"agree": 6, "disagree": 0}, "mean_difference": 0.04, "mean_absolute_difference_as_percent_of_the_mean_size": 0.3, "mean_absolute_difference_in_changes_between_members_as_percent_of_their_mean_size": 1.8}}}, {"quantity": "the threshold at 0 K of dissociative attachment, with the electron on what remains, in eV", "methods_and_checks": ["A threshold is the least energy that an electron has to bring for the parts at rest, with no barrier or resonance calculated, and a negative one means that the step gives out energy. Single points in PySCF, in a triple-zeta basis with diffuse functions (quadruple zeta for CCSD(T)), on ωB97X-D3(BJ) structures, with a shared spin–orbit shift and, unless the value is vertical, zero-point energy. A member may never have been made. Each ion has the lowest form that any start reached. Other isomers weren't searched for, and may lie lower. Thresholds of attachment aren't checked against measurements."], "members": [{"member": "e⁻ + GeCl → Ge⁻ + Cl", "ωB97M-V": 2.91, "PBE0-D3(BJ)": 2.78, "r²SCAN-D4": 2.73, "B2GP-PLYP-D3(BJ)": 2.87, "CCSD(T)": 2.7}, {"member": "e⁻ + GeFCl → GeF⁻ + Cl", "ωB97M-V": 3.32, "PBE0-D3(BJ)": 3.18, "r²SCAN-D4": 3.16, "B2GP-PLYP-D3(BJ)": 3.27, "CCSD(T)": 3.22}, {"member": "e⁻ + GeF2Cl → GeF2⁻ + Cl", "ωB97M-V": 0.85, "PBE0-D3(BJ)": 0.91, "r²SCAN-D4": 0.99, "B2GP-PLYP-D3(BJ)": 0.87, "CCSD(T)": 0.86}, {"member": "e⁻ + GeF3Cl → GeF3⁻ + Cl", "ωB97M-V": 0.15, "PBE0-D3(BJ)": 0.27, "r²SCAN-D4": 0.31, "B2GP-PLYP-D3(BJ)": 0.23, "CCSD(T)": 0.31}], "agreement": {"margin": 0.05, "all methods": {"on_each_member's_sign": {"agree": 4, "disagree": 0}, "on_each_pair's_order": {"agree": 6, "disagree": 0}}, "PBE0-D3(BJ) against ωB97M-V": {"on_each_member's_sign": {"agree": 4, "disagree": 0}, "on_each_pair's_order": {"agree": 6, "disagree": 0}, "mean_difference": -0.0225, "mean_absolute_difference_as_percent_of_the_mean_size": 6.2, "mean_absolute_difference_in_changes_between_members_as_percent_of_their_mean_size": 8.4}, "r²SCAN-D4 against ωB97M-V": {"on_each_member's_sign": {"agree": 4, "disagree": 0}, "on_each_pair's_order": {"agree": 6, "disagree": 0}, "mean_difference": -0.01, "mean_absolute_difference_as_percent_of_the_mean_size": 8.9, "mean_absolute_difference_in_changes_between_members_as_percent_of_their_mean_size": 11.4}, "B2GP-PLYP-D3(BJ) against ωB97M-V": {"on_each_member's_sign": {"agree": 4, "disagree": 0}, "on_each_pair's_order": {"agree": 6, "disagree": 0}, "mean_difference": 0.0025, "mean_absolute_difference_as_percent_of_the_mean_size": 2.6, "mean_absolute_difference_in_changes_between_members_as_percent_of_their_mean_size": 3.9}, "CCSD(T) against ωB97M-V": {"on_each_member's_sign": {"agree": 4, "disagree": 0}, "on_each_pair's_order": {"agree": 6, "disagree": 0}, "mean_difference": -0.035, "mean_absolute_difference_as_percent_of_the_mean_size": 6.6, "mean_absolute_difference_in_changes_between_members_as_percent_of_their_mean_size": 10.5}}}]}